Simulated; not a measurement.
{"formula": "Rb2AcBiSe4", "space_group": "P2/m", "property": "orbital make-up of the electronic states", "method": {"name": "r²SCAN+rVV10, with Löwdin's projections of the states", "program": "our DFT code", "known_error": "In our tests on 61 crystals, our DFT code and VASP agreed within 0.05 eV on a centre and 1 point on a share nine times in ten, but another choice of orbitals often changes a share by 10 to 60% of itself, and typically moves a centre by 0.1 eV, or by 0.3 for an early metal's d and 0.7 for a metal's p."}, "notes": ["Our DFT code projects the states on free atoms' orbitals, made orthogonal by Löwdin's method, and our own script averages over energy, so counts and shares are approximate.", "A shell's centre is the mean energy of the middle 80% of its filled states, over all its element's atoms, and its marks are the means around their 10% and 90% points. Its count includes its share of the bonds, so a formally empty shell has one too.", "Energies are from the valence-band top, and states are counted down to −12 eV, or −17 for Rb 4p, Bi 6s, Bi 6p, Ac 6d and Se 4p. A shell may have gaps between its marks, so its centre is a mean and needn't be a level. Weight in a distant band can pull a mark far out, and the centre too.", "The shares of the highest filled and the lowest empty state are means over any states that are degenerate with them. Those within 0.3 eV can differ, since a flatter band nearby can outweigh that state.", "The rest of the states lies in shells that aren't named, such as most elements' outer s, or in no orbital, as between the atoms. Most metals' empty p shells aren't projected on, so their neighbours' counts and shares take in part of that weight.", "The d shell of Ac is wide enough to take in part of the neighbours' states, so its weight in the filled states can be too high.", "The f shell of Ac is empty in the free atom, so its count is mixed in from other states, and its weight in the filled states depends much on the projection.", "r²SCAN puts the empty f levels of Ac too low, so their share of the lowest empty states can be too high.", "These states are calculated without spin–orbit coupling, which would split Bi 6p, Rb 4p and Se 4p.", "The remaining notes are on the crystal's structure and ground state.", "Without spin–orbit coupling, the gap in r²SCAN+rVV10 of a compound of Pb, Bi or Po can be far wider than the real one, as it is in PbTe and Bi₂Te₃.", "With spin–orbit coupling a gap in r²SCAN+rVV10 is usually too narrow, so it needn't be nearer the real one than the gap without."], "structure": {"cell": {"a": 7.669, "b": 4.441, "c": 8.342, "beta": 107.87}, "sites": [["Rb", "1a", 0, 0, 0], ["Rb", "1e", 0.5, 0.5, 0], ["Bi", "1f", 0, 0.5, 0.5], ["Ac", "1g", 0.5, 0, 0.5], ["Se", "2m", 0.2248, 0, 0.7061], ["Se", "2n", 0.2525, 0.5, 0.2893]], "relaxed_in": "r²SCAN+rVV10", "starting_structure": "a calculated one from the Alexandria database"}, "values": {"filled_shells": {"Rb 4p": {"electrons_per_atom": 6.0, "centre_eV": -10.23, "lower_mark_eV": -10.7, "upper_mark_eV": -9.9}, "Bi 6s": {"electrons_per_atom": 2.0, "centre_eV": -9.6, "lower_mark_eV": -12.3, "upper_mark_eV": -3.4}, "Bi 6p": {"electrons_per_atom": 2.2, "centre_eV": null, "lower_mark_eV": null, "upper_mark_eV": -1.8}, "Ac 6d": {"electrons_per_atom": 1.8, "centre_eV": null, "lower_mark_eV": null, "upper_mark_eV": -0.6}, "Ac 5f": {"electrons_per_atom": 0.5, "centre_eV": -2.26, "lower_mark_eV": -10.9, "upper_mark_eV": -0.2}, "Se 4p": {"electrons_per_atom": 4.8, "centre_eV": -1.1, "lower_mark_eV": -2.7, "upper_mark_eV": -0.3}}, "shares_within_0.3_eV_of_the_valence_band_top_percent": {"Se 4p": 84, "Bi 6s": 7, "Ac 5f": 3, "Ac 6d": 3, "the rest": 2}, "shares_within_0.3_eV_of_the_conduction_band_bottom_percent": {"Bi 6p": 58, "Se 4p": 19, "Ac 5f": 2, "Ac 6d": 1, "the rest": 20}, "shares_of_the_highest_filled_state_percent": {"Se 4p": 82, "Bi 6s": 12, "Ac 5f": 4, "the rest": 2}, "shares_of_the_lowest_empty_state_percent": {"Bi 6p": 58, "Se 4p": 16, "Ac 5f": 4, "the rest": 22}}, "ground_state": {"method": "r²SCAN+rVV10", "program": "our DFT code", "energy_above_hull_meV_per_atom": 11, "magnetic_order": "none"}, "notes_on_the_results": {"notes": ["Part of Bi 6p lies far down, among the s bands, which pull its lower mark down to −8.8 eV, and can pull its centre too, which comes out at −2.93 eV, so neither is given as a value.", "Part of Ac 6d lies far down, among the s bands, which pull its lower mark down to −11.5 eV, and can pull its centre too, which comes out at −2.95 eV, so neither is given as a value.", "The highest energy at which Rb 4p holds most of the states is −9.75 eV, with no empty range between that and the next filled states."]}, "run_times": {"this_property": ["Our DFT code, r²SCAN+rVV10 single point with density of states (8 atoms, 96 k-points, 728-point k-mesh for the density of states): 44 s on 16 vCPUs (Intel Xeon)."]}}